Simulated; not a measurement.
{"reaction": "[As(C₃H₂O₄)(OH)₄]⁻ ⇌ [AsO₂(C₃H₂O₄)(OH)]²⁻ + H₂O + H⁺", "what": "Loss of a proton from As(V) with 1 × malonate, at a net charge of −1", "ligand": {"name": "malonate", "as_a_neutral_molecule": "C₃H₄O₄", "SMILES_without_its_movable_protons,_and_with_its_donors_numbered": "[O-:1]C(=[O:2])CC([O-:3])=[O:4]"}, "about": "An equilibrium in water at 25 °C and infinite dilution, of the sort that decides what wet etches, cleans and polishes dissolve and keep in solution. A complex here has one central atom, and is given in its lowest form found, with whatever number of bound waters that has. Ions and ligands are crossed to fill series, so many of these species would really precipitate, polymerise or react further, or form too slowly to be seen, and none of that is considered.", "series": ["Loss of a proton from M(V) with 1 × malonate, at a net charge of −1", "Loss of a proton from As(V) with 1 × L, at a net charge of −1", "Loss of a proton from As(V) with n × malonate, at a net charge of −1", "Loss of a proton from As(V) with 1 × malonate, at a net charge of q"], "method": {"solvent": "There are two models of the water, both inside a continuum. The fuller one gives each solute 12 explicit outer waters, beyond any that are bound to its centre. The other has no outer waters. The continuum has no hydrogen bonds, and hydrates small or highly charged ions too weakly, so without outer waters a reaction that neutralises charge is often too favourable by many powers of ten.", "structures": "The learned potential OrbMol-v2, with a cheap continuum and corrections from DFT, searched the number of bound waters, the donors, the protons' places, the shape and the conformation. The lowest forms were then relaxed in B3LYP-D4 by PySCF, in C-PCM water with SMD's radii, with def2-SVP on H to F, def2-TZVP on heavier atoms (less the main groups' f functions), and diffuse functions on N, chalcogens and halogens. They were ranked by their free energy in ωB97M-V, the main method, less 8 kJ/mol for each bound water, which is our estimate of its gain from outer waters. The lowest was given outer waters, as were any close second and any likely form with one or two more bound waters, which may last only among outer ones. The lowest of those was then taken, by that method and the potential's vibrations, or by DFT's own where those were in doubt. It's used in every method. The model with no outer waters uses the form from which that cluster was begun, which needn't be its own lowest. Except under its clusters, a species is described below as it is with no outer waters.", "outer_waters": "The learned potential searched about 250 arrangements of the outer waters on that form, and B3LYP-D4 relaxed the whole of the likeliest cluster in which the solute keeps its protons and ligands. Its vibrations are from one-sided differences of DFT's forces, less the potential's estimate of their anharmonic error. A solute X has the chemical potential of X(H₂O)₁₂, less that of (H₂O)₁₂ at a twelfth of the liquid's concentration. One minimum so stands for the liquid's many arrangements. Bound waters may come off as it relaxes, which leaves more than 12 outer ones, and those further ones are subtracted at water's own chemical potential. The solute's conformation isn't searched again among the waters, so it may keep an inner hydrogen bond that they would really open. A free ligand, or an ion with only water's ligands, usually has the mean of two or three independent searches. Any CCSD(T) value with outer waters is ωB97M-V's, plus what CCSD(T) changes in the reaction without them, in which each proton is for this counted as H₃O⁺ less H₂O. There is none if a species has another form among the waters.", "free_energies": "All methods share the terms for nuclear motion: a rigid rotor with B3LYP-D4's unscaled harmonic vibrations, from differences of its forces, with Grimme's free-rotor entropy for modes under about 100 cm⁻¹. Small imaginary wavenumbers, which waters' nearly free turns often give, count as real. The terms include the spin's multiplicity and the symmetry number, which for a complex and its clusters is that of its donors on the nearest ideal polyhedron, halved if it's chiral and its ligand isn't. A linear complex has the whole molecule's, if that is larger. Other forms, conformers and orbital degeneracy aren't counted. Solutes are at 1 mol/L, and water is the pure liquid.", "energies": "Final energies are single points by PySCF, in the def2-TZVPD basis with density fitting, in SMD's continuum of water at 25 °C, with SMD18's radii for Br and I and at least 2 Å for each metal. Elements past Kr have def2's scalar-relativistic core potentials, and there is no other relativity, no spin–orbit coupling and no counterpoise correction. The second continuum is C-PCM, with 1.2 times the van der Waals radii (1.32 Å for H, and at least 2.4 Å for metals) and no surface tensions. The values in a vacuum are on the same structures. There most ions with two or more negative charges don't bind their last electrons, which only the basis holds in. CCSD(T) is a composite estimate of its basis limit in a vacuum, with ωB97M-V's solvation energy added: Hartree–Fock in quadruple zeta, MP2's correlation extrapolated from triple and quadruple zeta (both by PySCF), and Psi4's DLPNO-CCSD(T) less its local MP2 in triple zeta, with its normal cut-offs, but for a tight one on pairs and looser ones on triples. The bases are jun-cc-pV(n+d)Z for H, B to F and Al to Cl, cc-pwCVnZ for the d block, and aug-cc-pwCVnZ less its highest diffuse shell for the heavier p block, with core potentials from Cu on. The d block's outer cores and the heavier p block's d shells are correlated, and other cores are frozen. On 14 small reactions of ours, the local approximation was 0.014 eV (0.6% of their mean size) from canonical CCSD(T) on average, and at most 0.04 eV (3%), and bound every complex a little too weakly.", "water": "With outer waters, a water molecule's chemical potential is the step from (H₂O)₁₂ to (H₂O)₁₃, by the means of about 16 searches of each. Without them, it's that of one molecule in the continuum, at 55.34 mol/L.", "protons": "With outer waters, the proton's chemical potential is calculated, as the step from (H₂O)₁₂ to H⁺(H₂O)₁₂. Without them it isn't calculated: its hydration free energy is −1112.5 kJ/mol, which Tissandier and colleagues derived from measurements (as given by Kelly, Cramer and Truhlar, J. Phys. Chem. B 111, 408).", "properties": "Charges, spins and Wiberg's bond orders are of ωB97M-V's orbitals in SMD, in intrinsic atomic orbitals that are built on the free atoms' Hartree–Fock orbitals. The frontier levels are that calculation's too, where the lowest empty one is often a diffuse state, and the dipole is about the centre of mass.", "tests": "Of 464 species that were searched again with twice the starts, 13 came out over 14 kJ/mol lower with outer waters, which is 2.5 powers of ten in a constant, and 13 as much higher. The largest fall was 25 kJ/mol. Of 925 searches of outer waters on ions that had several, 1 ended over 25 kJ/mol above their middle one, or the lower of two. Such a stray is left out, but wouldn't be noticed in a complex with a ligand, which nearly always has only one. In 189 reactions with no outer waters, ωB97M-V/def2-QZVPPD was 2.9 kJ/mol from the main method on average (4.2% of their free energies' mean size). In 189 reactions with no outer waters, ωB97M-V by Psi4 was 0.9 kJ/mol from the main method on average (1.3% of their free energies' mean size).", "runs": "The runs below include those on rival forms, whose warnings needn't apply to the forms that are used."}, "results": [{"model": "with 12 outer waters", "equation": "[As(C₃H₂O₄)(OH)₄]⁻ ⇌ [AsO₂(C₃H₂O₄)(OH)]²⁻ + H₂O + H⁺", "known_error": "Against 183 pKa values of complexes and oxoacids that were measured, or follow from measured constants, ωB97M-V's values with 12 outer waters were 1.6 powers of ten off on average (26% of their mean size), with a mean error of −0.3. The other methods' average misses were: PBE0-D3(BJ) 2.2, r²SCAN-D4 2.6, CCSD(T) 2.1 (on 81). Between like-charged cases that differ only in the ion or the ligand, the 1548 changes were off by 55% of their measured mean size, and 90% of the 1221 of a power of ten or more had the right sign. Within one oxidation state, the 563 changes were off by 80% of their measured mean size, and 85% of the 362 of a power of ten or more had the right sign. The check of ωB97M-V, whose marks were 2 powers of ten, 50% and 85%, was missed. For the 29 with this case's charges, the mean error was +0.0, with a standard deviation of 1.6. For the 3 with this ion, the mean error was +1.3. Too few have this ligand to give an error for those.", "scatter": "Independent searches of one solute's outer waters scatter by about 6 kJ/mol, which here is a standard deviation of about 1.4 in the value.", "pKa": {"ωB97M-V": 7.1, "PBE0-D3(BJ)": 5.3, "r²SCAN-D4": 6.4, "CCSD(T)": 4.1}, "agreement": "The 4 methods agree in sign, and span 3.0, or 42% of ωB97M-V's value. They share the structures and the model of the water, whose errors aren't in that spread."}, {"model": "with no outer waters", "equation": "[As(C₃H₂O₄)(OH)₄]⁻ ⇌ [AsO₂(C₃H₂O₄)(OH)]²⁻ + H₂O + H⁺", "known_error": "Against 184 pKa values of complexes and oxoacids that were measured, or follow from measured constants, ωB97M-V's values with no outer waters were 3.7 powers of ten off on average (61% of their mean size), with a mean error of −1.6. The other methods' average misses were: PBE0-D3(BJ) 3.7, r²SCAN-D4 3.6, LC-ωPBE-D3(BJ) 3.8, CCSD(T) 4.3 (on 98). Between like-charged cases that differ only in the ion or the ligand, the 1583 changes were off by 91% of their measured mean size, and 87% of the 1256 of a power of ten or more had the right sign. Within one oxidation state, the 564 changes were off by 118% of their measured mean size, and 85% of the 363 of a power of ten or more had the right sign. The check of ωB97M-V, whose marks were 2 powers of ten, 50% and 85%, was missed. For the 29 with this case's charges, the mean error was +2.8, with a standard deviation of 2.9. For the 3 with this ion, the mean error was +4.9. Too few have this ligand to give an error for those.", "pKa": {"ωB97M-V": 5.7, "PBE0-D3(BJ)": 7.8, "r²SCAN-D4": 7.8, "LC-ωPBE-D3(BJ)": 7.8, "CCSD(T)": 4.4}, "agreement": "The 5 methods agree in sign, and span 3.4, or 60% of ωB97M-V's value. They share the structures and the model of the water, whose errors aren't in that spread.", "in_another_continuum": {"ωB97M-V in C-PCM": 8.0}}], "free_energy's_parts_kJ_per_mol": {"ωB97M-V energy in a vacuum": 1744.1, "ωB97M-V SMD solvation": -510.1, "the protons' cited hydration": -1112.5, "B3LYP-D4 nuclear motion, with spin and symmetry": -88.8, "total with no outer waters": 32.7, "ωB97M-V change to the model with outer waters": 7.9, "total with 12 outer waters": 40.6}, "species": [{"species": "[As(C₃H₂O₄)(OH)₄]⁻", "spin": "singlet", "coordination_number": 5, "shape": "trigonal bipyramidal", "opposite_each_other": ["OH and carboxyl O of C₃H₂O₄"], "bonds_to_the_centre": [{"donor": "carboxyl O of C₃H₂O₄", "B3LYP-D4_lengths_Å": [1.975], "ωB97M-V_bond_orders": [0.43]}, {"donor": "OH", "B3LYP-D4_lengths_Å": [1.733, 1.746, 1.76, 1.793], "ωB97M-V_bond_orders": [0.83, 0.81, 0.77, 0.7]}], "ωB97M-V_charges_e": {"As": 2.16, "C₃H₂O₄": -1.43, "OH, on average": -0.43}, "most_positive_proton": {"on": "O", "ωB97M-V_charge_e": 0.426, "B3LYP-D4_bond_length_Å": 0.975}, "ωB97M-V_levels_eV": {"highest filled": -9.825, "lowest empty": 0.6}, "ωB97M-V_dipole_D": 15.17, "ωB97M-V_SMD_solvation_energy_kJ_per_mol": -294.4, "CCSD_T1_diagnostic": 0.0158, "B3LYP-D4_zero_point_energy_kJ_per_mol": 292.1, "symmetry_number": 3, "searched": {"relaxations by the learned potential": 220, "constitutions ranked by DFT": 24, "forms that DFT began to relax": 9}, "other_forms": [{"form": "[As(C₃H₃O₄)(OH)₅]⁻", "spin": "singlet", "shape": "octahedral", "donors": {"carboxyl O of C₃H₃O₄": 1, "OH": 5}, "the_ligands'_movable_protons_are_on": {"carboxyl O": 1}, "free_energy_above_it_with_no_outer_waters_kJ_per_mol": {"ωB97M-V": 16.6, "PBE0-D3(BJ)": 19.6, "r²SCAN-D4": 12.8, "LC-ωPBE-D3(BJ)": 19.5}}, {"form": "[AsO₂(C₃H₃O₄)(OH)]⁻", "spin": "singlet", "shape": "tetrahedral", "donors": {"carboxyl O of C₃H₃O₄": 1, "O": 2, "OH": 1}, "the_ligands'_movable_protons_are_on": {"carboxyl O": 1}, "free_energy_above_it_with_no_outer_waters_kJ_per_mol": {"ωB97M-V": 7.6, "PBE0-D3(BJ)": 4.9, "r²SCAN-D4": 11.0, "LC-ωPBE-D3(BJ)": 4.4}}], "B3LYP-D4_harmonic_wavenumbers_cm⁻¹": "30 59 94 140 147 152 209 216 230 273 293 309 318 348 373 394 436 492 578 629 638 668 712 721 757 782 809 870 918 970 986 1042 1089 1165 1267 1297 1320 1363 1405 1413 1581 1642 2848 3075 3129 3151 3733 3770", "B3LYP-D4_atoms_Å": "As 0.000 0.000 0.000; O 1.770 0.876 -0.010; C 2.773 0.541 -0.779; O 3.018 -0.630 -1.100; C 3.561 1.710 -1.296; C 2.782 2.510 -2.371; O 1.540 2.300 -2.516; O 3.449 3.336 -3.033; H 4.516 1.375 -1.720; H 3.769 2.407 -0.469; O -0.038 0.684 1.621; O -1.677 -0.632 0.027; O 0.727 -1.574 -0.213; O -0.398 0.986 -1.368; H -0.929 0.552 1.995; H 1.676 -1.447 -0.509; H 0.410 1.484 -1.735; H -1.757 -1.377 0.646", "forms_compared_with_outer_waters": {"about": "Each is from its own search, and as DFT left it. Their free energies are by ωB97M-V and the learned potential's vibrations, and are unsure by about 10 kJ/mol. ", "forms": [{"form": "[As(C₃H₂O₄)(OH)₄]⁻", "spin": "singlet", "shape": "trigonal bipyramidal", "donors": {"carboxyl O of C₃H₂O₄": 1, "OH": 4}, "free_energy_kJ_per_mol": 0}, {"form": "[As(C₃H₃O₄)(OH)₅]⁻", "spin": "singlet", "shape": "octahedral", "donors": {"carboxyl O of C₃H₃O₄": 1, "OH": 5}, "the_ligands'_movable_protons_are_on": {"carboxyl O": 1}, "free_energy_kJ_per_mol": 19}]}, "its_clusters_with_outer_waters": [{"hydrogen_bonds_given_to_the_outer_waters": 2, "hydrogen_bonds_taken_from_them": 6, "ωB97M-V_charge_on_them_e": -0.18, "B3LYP-D4_bonds_to_the_centre_Å": {"carboxyl O of C₃H₂O₄": [2.013], "OH": [1.736, 1.743, 1.754, 1.773]}, "ωB97M-V_chemical_potential_less_that_with_no_outer_waters_kJ_per_mol": -3.2}], "the_first_cluster's_B3LYP-D4_atoms_Å": "As 0.000 0.000 0.000; O 1.123 1.651 -0.249; C 2.314 1.691 -0.770; O 3.150 0.786 -0.634; C 2.572 2.924 -1.598; C 1.620 3.021 -2.801; O 0.848 2.052 -3.060; O 1.675 4.077 -3.483; H 3.608 2.938 -1.963; H 2.418 3.819 -0.976; O -0.703 0.992 1.249; O -1.090 -1.393 0.127; O 1.445 -0.897 0.430; O -0.415 0.185 -1.676; H -1.626 0.704 1.527; H 2.252 -0.373 0.137; H 0.120 0.909 -2.121; H -1.199 -1.689 1.077; O -1.718 2.970 -3.431; H -0.837 2.548 -3.306; H -1.532 3.624 -4.140; O 1.302 -1.605 3.155; H 1.452 -0.820 3.704; H 1.458 -1.302 2.234; O -1.326 -2.207 2.672; H -1.911 -1.604 3.155; H -0.412 -1.980 2.977; O -3.583 3.335 2.005; H -2.643 3.588 1.787; H -3.824 3.840 2.796; O -1.058 3.796 1.162; H -0.803 2.854 1.080; H -1.281 4.090 0.243; O -1.955 4.719 -1.264; H -1.815 4.100 -2.018; H -2.903 4.587 -1.032; O -3.658 -0.396 -0.533; H -3.704 0.001 0.364; H -2.780 -0.830 -0.508; O -3.213 0.665 2.006; H -3.428 0.222 2.840; H -3.440 1.625 2.127; O -3.997 1.804 -2.194; H -3.175 2.112 -2.628; H -3.760 1.015 -1.652; O -0.416 4.773 -5.126; H -0.243 4.462 -6.027; H 0.376 4.494 -4.601; O 3.239 6.194 -2.721; H 2.874 6.952 -3.199; H 2.675 5.430 -2.996; O -4.571 3.963 -0.563; H -4.428 3.143 -1.096; H -4.339 3.719 0.358"}, {"species": "[AsO₂(C₃H₂O₄)(OH)]²⁻", "spin": "singlet", "coordination_number": 4, "shape": "tetrahedral", "bonds_to_the_centre": [{"donor": "carboxyl O of C₃H₂O₄", "B3LYP-D4_lengths_Å": [1.864], "ωB97M-V_bond_orders": [0.54]}, {"donor": "O", "B3LYP-D4_lengths_Å": [1.65, 1.654], "ωB97M-V_bond_orders": [1.14, 1.13]}, {"donor": "OH", "B3LYP-D4_lengths_Å": [1.749], "ωB97M-V_bond_orders": [0.77]}], "ωB97M-V_charges_e": {"As": 2.1, "C₃H₂O₄": -1.44, "O, on average": -1.08, "OH": -0.51}, "most_positive_proton": {"on": "O", "ωB97M-V_charge_e": 0.381, "B3LYP-D4_bond_length_Å": 1.025}, "ωB97M-V_levels_eV": {"highest filled": -9.827, "lowest empty": 0.845}, "ωB97M-V_dipole_D": 3.6, "ωB97M-V_SMD_solvation_energy_kJ_per_mol": -773.7, "CCSD_T1_diagnostic": 0.0173, "B3LYP-D4_zero_point_energy_kJ_per_mol": 193.9, "symmetry_number": 1, "searched": {"relaxations by the learned potential": 220, "constitutions ranked by DFT": 16, "forms that DFT began to relax": 9}, "other_forms": [{"form": "[As(C₃H₂O₄)(OH)₅]²⁻", "spin": "singlet", "shape": "octahedral", "donors": {"carboxyl O of C₃H₂O₄": 1, "OH": 5}, "free_energy_above_it_with_no_outer_waters_kJ_per_mol": {"ωB97M-V": 14.3, "PBE0-D3(BJ)": 23.5, "r²SCAN-D4": 8.6, "LC-ωPBE-D3(BJ)": 22.8}}], "B3LYP-D4_harmonic_wavenumbers_cm⁻¹": "31 50 81 120 152 182 214 266 281 292 321 341 433 493 585 654 700 721 845 854 863 904 936 954 992 1130 1257 1277 1386 1424 1450 1592 1703 2665 3095 3172", "B3LYP-D4_atoms_Å": "As 0.000 0.000 0.000; O -1.333 -0.633 1.140; C -1.445 -1.773 1.821; O -2.468 -1.967 2.463; C -0.314 -2.779 1.817; C 0.652 -2.546 3.006; O 1.355 -1.488 2.989; O 0.688 -3.412 3.906; H 0.261 -2.714 0.884; H -0.758 -3.776 1.907; O -0.628 1.439 -0.507; O 1.287 0.304 1.144; O 0.365 -1.199 -1.080; H 1.331 -0.432 1.856", "forms_compared_with_outer_waters": {"about": "Each is from its own search, and as DFT left it. Their free energies are by ωB97M-V and the learned potential's vibrations, and are unsure by about 10 kJ/mol. ", "forms": [{"form": "[AsO₂(C₃H₂O₄)(OH)]²⁻", "spin": "singlet", "shape": "tetrahedral", "donors": {"carboxyl O of C₃H₂O₄": 1, "O": 2, "OH": 1}, "free_energy_kJ_per_mol": 0}, {"form": "[As(C₃H₂O₄)(OH)₅]²⁻", "spin": "singlet", "shape": "octahedral", "donors": {"carboxyl O of C₃H₂O₄": 1, "OH": 5}, "free_energy_kJ_per_mol": 21}]}, "its_clusters_with_outer_waters": [{"hydrogen_bonds_given_to_the_outer_waters": 0, "hydrogen_bonds_taken_from_them": 9, "ωB97M-V_charge_on_them_e": -0.59, "B3LYP-D4_bonds_to_the_centre_Å": {"carboxyl O of C₃H₂O₄": [1.834], "O": [1.656, 1.662], "OH": [1.736]}, "ωB97M-V_chemical_potential_less_that_with_no_outer_waters_kJ_per_mol": -11.3}], "the_first_cluster's_B3LYP-D4_atoms_Å": "As 0.000 0.000 0.000; O -1.042 -0.513 1.419; C -0.969 -1.536 2.273; O -1.688 -1.503 3.261; C -0.022 -2.683 2.009; C 1.323 -2.473 2.742; O 2.217 -1.800 2.136; O 1.450 -2.980 3.875; H 0.161 -2.789 0.935; H -0.497 -3.588 2.404; O -0.694 1.454 -0.406; O 1.526 0.317 0.765; O 0.062 -1.216 -1.122; H 1.834 -0.513 1.255; O 3.479 -2.540 5.649; H 2.734 -2.685 5.011; H 3.113 -1.958 6.332; O -3.695 0.486 2.919; H -2.960 -0.131 3.122; H -3.287 1.188 2.359; O 4.589 -1.166 3.425; H 4.399 -1.565 4.299; H 3.769 -1.378 2.921; O -3.444 -3.510 1.057; H -2.917 -3.318 0.248; H -4.010 -2.715 1.153; O 0.867 3.682 -0.154; H 0.774 4.184 -0.977; H 0.341 2.856 -0.298; O -2.614 2.447 1.272; H -3.314 2.763 0.680; H -1.939 2.039 0.673; O -2.764 1.373 -2.176; H -1.998 1.404 -1.549; H -3.246 2.199 -2.022; O 2.402 -2.688 -0.654; H 2.493 -2.482 0.296; H 1.581 -2.204 -0.897; O -2.185 -2.792 -1.331; H -1.367 -2.252 -1.226; H -2.896 -2.122 -1.483; O -4.198 -0.907 -1.546; H -4.476 -0.878 -0.603; H -3.729 -0.057 -1.720; O -0.843 4.588 1.894; H -0.191 4.367 1.193; H -1.533 3.902 1.774; O -4.954 -1.113 1.135; H -4.553 -0.493 1.802; H -5.905 -1.123 1.322"}], "run_times": ["a search by a learned potential (OrbMol-v2, with a cheap continuum), with single points and forces by B3LYP-D4 in C-PCM water in PySCF, 2 runs (20 to 21 atoms): 402 to 474 s each on 16 vCPUs (AMD EPYC, Intel Xeon).", "relaxation of the likeliest forms by B3LYP-D4 in C-PCM water, in PySCF, 2 runs (20 to 21 atoms): 431 to 794 s each on 8 vCPUs (AMD EPYC).", "a search by a learned potential (OrbMol-v2, with a cheap continuum), with single points by B3LYP-D4 in C-PCM water in PySCF (3 atoms): 18 s on 8 vCPUs (AMD EPYC).", "relaxation of the likeliest forms by B3LYP-D4 in C-PCM water, in PySCF (3 atoms): 17 s on 4 vCPUs (AMD EPYC).", "vibrations by B3LYP-D4 in C-PCM water, in PySCF (3 atoms): 5 s on 4 vCPUs (AMD EPYC).", "def2-TZVPD single points in PySCF, in four functionals in SMD water, and in ωB97M-V also in C-PCM and a vacuum, 8 runs (3 to 21 atoms): 11 to 826 s each on 4 vCPUs (AMD EPYC, Intel Xeon).", "vibrations by B3LYP-D4 in C-PCM water, in PySCF, 5 runs (14 to 21 atoms): 214 to 776 s each on 16 vCPUs (AMD EPYC, Intel Xeon).", "a search of outer waters by a learned potential (OrbMol-v2, with a cheap continuum), 4 runs (50 to 57 atoms): 893 to 1,125 s each on 32 vCPUs (AMD EPYC).", "relaxation with outer waters by B3LYP-D4 in C-PCM water, in PySCF, 4 runs (50 to 57 atoms): 1,026 to 1,885 s each on 16 vCPUs (AMD EPYC).", "def2-TZVPD single points in PySCF, in three functionals in SMD water, 4 runs (50 to 57 atoms): 788 to 1,055 s each on 32 vCPUs (AMD EPYC, Intel Xeon).", "vibrations with outer waters by B3LYP-D4 in C-PCM water, in PySCF, 5 runs (50 to 54 atoms): 1,572 to 2,785 s each on 32 vCPUs (AMD EPYC)."]}